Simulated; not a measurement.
{"material": "amorphous Si₆₄N₂₁H₈O₇ at 2.140 g/cm³", "nominal_atomic_percent": {"H": 8.0, "N": 21.0, "O": 7.0, "Si": 64.0}, "how_its_cells_were_made": "Learned potentials (NEPs) cooled 6 melts of about 107 atoms (starting temperature 3200 to 3700 K) at 7.4 to 30 K/ps, at the stated density. Of several coolings of each, the amorphous one of lowest energy was annealed by the learned potential PET-MAD. The amorphous ones were 6 from NEP89. VASP, in r²SCAN+rVV10 without spin, then relaxed each glass's atoms at 0 K. Springs hindered gas molecules from forming while it was hot, and O from bonding to C or H. The density is an input. So fast a quench leaves far more dangling bonds than a real film has, and the composition may really crystallise or unmix.", "cell": "Number 2 of 6. One cell's values scatter about the glass's.", "atoms_in_the_cell": {"H": 9, "N": 23, "O": 8, "Si": 70}, "structure": {"method": "A learned potential's quench, last relaxed in r²SCAN+rVV10 by our DFT code.", "cubic_cell_side_angstrom": 12.346, "positions_angstrom": {"H": [[10.22, 1.98, 7.12], [7.73, 6.02, 0.05], [11.03, 0.56, 12.15], [8.88, 0.01, 6.88], [10.59, 5.57, 7.47], [8.5, 1.27, 9.76], [7.99, 12.06, 0.02], [8.42, 7.78, 1.45], [6.03, 7.74, 3.92]], "N": [[5.83, 5.12, 1.64], [4.37, 1.08, 5.8], [7.57, 1.65, 9.94], [10.9, 10.26, 5.92], [5.18, 7.92, 1.43], [7.35, 5.4, 4.2], [7.33, 3.03, 2.7], [9.94, 2.48, 1.2], [3.92, 6.14, 3.4], [8.37, 0.66, 0.05], [7.89, 7.54, 2.28], [6.37, 11.65, 5.19], [10.06, 1.04, 4.72], [8.9, 10.71, 4.15], [9.25, 4.99, 2.13], [2.92, 3.55, 2.37], [10.25, 12.15, 2.12], [6.44, 10.07, 2.81], [3.24, 5.79, 0.72], [7.57, 3.43, 0.02], [7.74, 0.27, 3.1], [5.96, 0.09, 8.05], [4.98, 3.72, 4.23]], "O": [[0.86, 0.98, 9.62], [12.03, 8.72, 7.84], [8.22, 9.47, 6.43], [7.36, 10.11, 8.93], [9.81, 9.69, 8.43], [2.04, 11.37, 8.4], [8.01, 7.61, 8.25], [11.8, 11.4, 8.29]], "Si": [[3.65, 7.39, 4.64], [1.43, 7.11, 5.38], [0.74, 3.5, 11.78], [2.86, 10.05, 11.13], [1.97, 10.97, 5.14], [6.7, 4.96, 12.34], [11.45, 8.45, 12.18], [5.52, 2.2, 5.05], [8.33, 9.19, 8.02], [5.18, 0.77, 12.1], [7.29, 1.8, 11.67], [0.26, 10.21, 0.91], [6.44, 8.35, 2.63], [3.21, 4.2, 8.36], [0.76, 0.04, 8.29], [4.53, 9.41, 0.66], [4.92, 3.18, 9.44], [5.34, 11.99, 6.4], [12.16, 7.01, 1.72], [8.56, 6.22, 3.2], [11.16, 10.06, 7.61], [0.43, 1.44, 2.57], [9.41, 9.58, 5.3], [9.21, 1.31, 6.24], [6.49, 1.69, 8.57], [1.25, 3.67, 7.29], [10.06, 7.38, 4.66], [10.14, 5.5, 6.05], [12.09, 10.35, 4.59], [6.62, 1.52, 3.15], [1.92, 6.97, 0.7], [5.81, 5.35, 9.86], [11.02, 5.01, 2.38], [3.96, 6.43, 8.69], [4.94, 7.53, 6.78], [4.56, 6.31, 1.76], [2.43, 10.15, 7.32], [1.61, 1.46, 11.03], [5.92, 10.88, 8.89], [8.56, 3.47, 1.53], [6.94, 6.45, 7.71], [4.64, 0.66, 2.02], [2.3, 9.14, 1.61], [4.83, 10.74, 2.52], [2.72, 1.82, 2.84], [7.82, 4.99, 5.91], [4.66, 9.85, 7.25], [1.41, 4.78, 5.23], [11.85, 11.63, 2.56], [9.35, 12.29, 3.56], [11.59, 3.09, 1.23], [9.91, 0.81, 0.76], [3.77, 2.43, 11.33], [12.2, 8.04, 3.88], [1.18, 8.15, 7.49], [2.77, 0.95, 5.12], [1.61, 11.68, 12.15], [5.03, 10.93, 11.09], [7.3, 2.7, 6.5], [7.23, 11.14, 3.92], [1.76, 6.82, 9.3], [1.32, 8.13, 11.13], [3.24, 9.58, 3.75], [11.54, 4.26, 4.57], [11.62, 1.89, 4.64], [2.82, 4.06, 0.67], [6.32, 4.36, 3.2], [0.87, 1.53, 6.44], [3.44, 4.47, 3.78], [1.12, 4.55, 9.54]]}}, "density": {"method": "It's an input.", "g_per_cm3": 2.14}, "pressure": {"method": "The static pressure at that density, in r²SCAN+rVV10 by our DFT code.", "known_error": "It was within 1.5 GPa of VASP's in 19 films. It depends on the quench, and isn't a prediction of a deposited film's stress.", "gpa": -2.3}, "thermal_conductivity": {"method": "Calculated by the harmonic theory of Allen and Feldman, in r²SCAN+rVV10 without spin, by our plane-wave PAW DFT code. That relaxed the cell's atoms again at its volume, to 0.003 eV/Å, and found its force constants by perturbation theory, at 500 eV and the k-point (¼, ¼, ¼). They were interpolated to 4×4×4 wavevectors. The long-ranged forces of the Born charges are left out in this cell, where the filled and empty levels at that k-point, which may be a defect's, lie within 0.5 eV, and the levels there are smeared by 0.05 eV. A mode's diffusivity sums its couplings to the others by the heat flux, and we gave that sum's delta function a Gaussian's standard deviation of 1.2 meV, which is four spacings of the lower half of the modes. The modes have Bose–Einstein statistics, and the structure is frozen at every temperature. Anharmonicity, the long free paths of sound waves, any electrons' heat and a film's interfaces are left out.", "known_error": "It failed its check, and can read far too low. For 17 films of silicon nitride, silicon and carbon at room temperature, it gave a median 0.7 of the measured value, and 0.4 to 1.0 for eight in ten. It told them apart no better than one constant does. Hydrogenated silicon came out at a third of the measured value, and a bulk diamond-like carbon at under a tenth. Three carbon films read 0.8 to 1.5 at room temperature, and 0.4 to 0.9 at 100 K.", "cautions": ["Some of these results are doubtful; see the notes after them."], "at_300_k_w_per_m_k": 0.656, "along_x_y_and_z_at_300_k_w_per_m_k": [0.676, 0.769, 0.523], "by_temperature_w_per_m_k": {"100 K": 0.364, "150 K": 0.496, "200 K": 0.575, "250 K": 0.624, "300 K": 0.656, "400 K": 0.692, "500 K": 0.712, "600 K": 0.723}, "notes_on_the_results": {"cautions": ["In this cell, halving or doubling the Gaussian changes the value at 100 K by 10%."]}}, "run_times": ["r²SCAN+rVV10 relaxation, perturbation theory and Allen–Feldman sums in our DFT code (110 atoms): 1,753 s on 16 vCPUs (AMD EPYC)."]}